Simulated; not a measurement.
{"formula": "La3Rh4Ga2", "space_group": "C2/m", "property": "electric field gradients and quadrupole couplings", "method": {"name": "r²SCAN", "program": "dft", "known_error": "In our tests on 74 crystals, 83 quadrupole couplings of various elements lay typically 10% from the measured ones, and within 25% four times in five, though small ones can be far off."}, "notes": ["The gradients are for atoms at rest. Vzz is the tensor's principal value of largest size. A coupling is the size of eQVzz/h, for the isotope's tabulated quadrupole moment Q (Stone, IAEA, INDC(NDS)-0833, 2021). A site's number counts its element's sites in the structure's order."], "caution": "Some of these results are doubtful; see the notes after them.", "structure": {"cell": {"a": 10.425, "b": 4.234, "c": 8.68, "beta": 97.29}, "sites": [["La", "2a", 0, 0, 0], ["La", "4i", 0.3795, 0, 0.6206], ["Rh", "4i", 0.0948, 0, 0.6389], ["Rh", "4i", 0.2843, 0, 0.9098], ["Ga", "4i", 0.3183, 0, 0.2104]], "relaxed_in": "r²SCAN", "starting_structure": "a calculated one from the Alexandria database"}, "values": {"sites": {"La1": {"Vzz_1e21_V_per_m2": -15.1, "asymmetry": 0.25, "isotope": "139La", "quadrupole_coupling_size_MHz": 75.1, "highest_NQR_line_MHz": 16.0}, "La2": {"Vzz_1e21_V_per_m2": 5.95, "asymmetry": 0.06, "isotope": "139La", "quadrupole_coupling_size_MHz": 29.6, "highest_NQR_line_MHz": 6.35}, "Rh1": {"Vzz_1e21_V_per_m2": 10.9, "asymmetry": 0.85}, "Rh2": {"Vzz_1e21_V_per_m2": 8.88, "asymmetry": 0.06}, "Ga": {"Vzz_1e21_V_per_m2": 8.53, "asymmetry": 0.31, "Vzz_axis": "at 79° to its shortest bond (to Rh)", "isotope": "69Ga", "quadrupole_coupling_size_MHz": 35.3, "highest_NQR_line_MHz": 17.9}}}, "ground_state": {"method": "r²SCAN", "program": "dft", "energy_above_hull_meV_per_atom": 41, "magnetic_order": "none"}, "notes_on_the_results": {"notes": ["By Löwdin's projections, Ga's p orbital along the axis of Vzz holds 0.69 electrons, and the two across it 0.77 each on average. These counts move charge from anions to cations, so they compare only between sites with like neighbours, and to about 0.03 electron. In our tests an imbalance of under 0.2 electron followed the gradient poorly.", "At La1, La2, Rh1 and Rh2, a coarser mesh of k-points may change the gradient by up to a quarter, or by 0.04 × 10²¹ V/m² where it is small.", "Where the asymmetry is near 1, Vzz's sign and axis say little."]}, "run_times": {"this_property": ["r²SCAN single point with electric field gradients, 2 runs (9 atoms): 27 s (1,080 k-points) and 39 s (2,240 k-points) on 16 vCPUs (AMD EPYC).", "r²SCAN single point (9 atoms, 480 k-points): 17 s on 16 vCPUs (AMD EPYC).", "Together these used 22 vCPU-minutes."]}}